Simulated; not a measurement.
{"material": "amorphous Sn₄₅In₃₅Zr₁₄Ge₆ oxide", "nominal_atomic_percent": {"Ge": 2.12, "In": 12.39, "O": 64.6, "Sn": 15.93, "Zr": 4.96}, "how_its_cells_were_made": "The learned potential PET-MAD-S 1.6 cooled 6 melts of about 98 atoms (starting temperature 3300 to 3800 K) at 72 to 84 K/ps, with its pressure corrected to DFT's, to 45% of their starting temperature, and then to 300 K in a few ps. VASP, in r²SCAN+rVV10 without spin, then relaxed each glass's atoms and volume at 0 K. Springs kept the hot anions from pairing. So fast a quench leaves more disorder than a real glass has, and the composition may really crystallise or unmix.", "cells": 6, "density": {"method": "The volume that VASP's r²SCAN+rVV10 gave after the learned potential's quench.", "known_error": "It was 4% from the measured density (root mean square) in 45 oxide glasses and dense films.", "g_per_cm3": 6.42}, "thermal_conductivity": {"method": "Calculated by the harmonic theory of Allen and Feldman, in r²SCAN+rVV10 without spin, by our plane-wave PAW DFT code. That relaxed each cell's atoms again at its volume, to 0.003 eV/Å, and found its force constants by perturbation theory, at 500 eV and Γ. They were interpolated to 4×4×4 wavevectors, with the long-ranged forces of the Born charges. A mode's diffusivity sums its couplings to the others by the heat flux, and we gave that sum's delta function a Gaussian's standard deviation of 1.1 meV, which is four spacings of the lower half of the modes. The modes have Bose–Einstein statistics, and the structure is frozen at every temperature. Anharmonicity, the long free paths of sound waves, any electrons' heat and a film's interfaces are left out.", "known_error": "It usually reads low, and it failed its check on films. For about 55 bulk oxide glasses at room temperature, it gave a median 0.8 of the measured value, and 0.65 to 1.1 for eight in ten. About a quarter of those were measured as diffusivities, which we multiplied by our own heat capacities. For 19 oxide and nitride films the median was 0.8 too, but that range was 0.5 to 1.6, and it predicted the changes between one laboratory's films no better than assuming none. In–Zn and In–Ga–Zn oxides read 0.45 to 0.75, and no oxide of Hf or Zr could be checked. Other temperatures are nearly unchecked, and the cold values can be much lower still, as Si₃N₄'s was at 100 K.", "numerical_tests": "In tests on three to fourteen oxide cells each, other k-points, a higher cutoff or HSE06 moved the value at 300 K by under 2%. Twice the atoms moved Al₂O₃'s by 2%, and SiO₂'s by −1 ± 8%. VASP's force constants, with our own sum, agreed within 3% in two cells.", "cautions": ["Some of these results are doubtful; see the notes after them."], "at_300_k_w_per_m_k": 0.828, "its_standard_error_over_the_cells": 0.01, "by_cell_at_300_k_w_per_m_k": {"1": 0.839, "2": 0.832, "3": 0.847, "4": 0.853, "5": 0.794, "6": 0.805}, "thermal_diffusivity_at_300_k_mm2_per_s": 0.335, "by_temperature_w_per_m_k": {"100 K": 0.444, "150 K": 0.596, "200 K": 0.702, "250 K": 0.776, "300 K": 0.828, "400 K": 0.892, "500 K": 0.927, "600 K": 0.948}, "notes_on_the_results": {"cautions": ["In cell 3, some interpolated modes away from Γ are imaginary, and are left out."]}}, "minimum_thermal_conductivity": {"method": "Cahill and Pohl's formula, for comparison, with the speeds of sound from Voigt's averages of VASP's r²SCAN+rVV10 elastic constants. For those a learned potential proposed how the ions follow a strain.", "known_error": "For about 75 oxides and nitrides, the value at 300 K was a median 1.0 times the measured one, and 0.7 to 1.6 for eight in ten. Such cells' Young's moduli average about a fifth under the measured ones, so the speeds are probably a tenth low.", "longitudinal_and_transverse_speeds_km_per_s": [5.21, 2.68], "at_300_k_w_per_m_k": 0.95, "at_high_temperature_w_per_m_k": 1.1}, "thermodynamics": {"method": "Our harmonic sums over the same r²SCAN+rVV10 modes of our DFT code, at constant volume.", "known_error": "They weren't checked against measurements. They leave out anharmonicity, expansion, the glass transition and the configurational entropy.", "heat_capacity_j_per_g_k": {"100 K": 0.163, "150 K": 0.243, "200 K": 0.305, "250 K": 0.351, "300 K": 0.384, "400 K": 0.427, "500 K": 0.451, "600 K": 0.466}, "vibrational_entropy_at_300_k_j_per_k_and_mole_of_atoms": 20.3, "zero_point_energy_mev_per_atom": 66.8}, "vibrations": {"method": "Our sums over the same harmonic r²SCAN+rVV10 modes and Allen–Feldman diffusivities of our DFT code, with the cells pooled. A participation ratio is 1 where all atoms share a mode's energy equally.", "known_error": "They weren't checked against measurements. In four cells of various glasses, VASP's wavenumbers agreed within about 5 cm⁻¹ (root mean square). So small a cell describes the lowest band poorly, and overstates a localised mode's participation ratio.", "columns": ["per cent of the modes", "their mean diffusivity in mm²/s", "per cent of the conductivity at 300 K", "their mean participation ratio at Γ", "per cent of the infrared intensity at Γ, by the Born charges of every cell"], "by_wavenumber_per_cm": {"0 to 50": [1.6, 0.926, 5.7, 0.16, 0.2], "50 to 100": [7.6, 0.514, 15.1, 0.27, 0.9], "100 to 150": [10.3, 0.443, 17.4, 0.31, 2.0], "150 to 200": [9.6, 0.4, 14.3, 0.38, 4.3], "200 to 250": [9.2, 0.335, 11.0, 0.39, 6.4], "250 to 300": [8.4, 0.263, 7.5, 0.39, 9.1], "300 to 350": [6.8, 0.23, 5.0, 0.34, 8.7], "350 to 400": [5.6, 0.229, 3.9, 0.29, 10.9], "400 to 450": [6.4, 0.244, 4.4, 0.28, 11.3], "450 to 500": [6.4, 0.257, 4.2, 0.28, 13.7], "500 to 550": [5.9, 0.261, 3.6, 0.26, 9.3], "550 to 600": [5.5, 0.253, 3.0, 0.24, 7.2], "600 to 650": [4.7, 0.239, 2.2, 0.23, 5.6], "650 to 700": [4.6, 0.203, 1.6, 0.19, 3.7], "700 to 750": [3.5, 0.15, 0.8, 0.13, 3.4], "750 to 800": [2.6, 0.078, 0.3, 0.07, 2.3], "800 to 850": [1.1, 0.041, 0.1, 0.04, 0.7], "850 to 900": [0.1, 0.061, 0.0, 0.01, 0.2], "900 to 950": [0.1, 0.012, 0.0, 0.02, 0.1]}}, "dielectric_response": {"method": "Perturbation theory in r²SCAN+rVV10 by our DFT code, on a shifted 2×2×2 mesh, with the ions' part from the harmonic modes at Γ. One soft mode can dominate that part in a cell, so these are medians over every cell.", "known_error": "These weren't themselves checked against measurements. In 356 oxide cells both constants were a median 2% above those of a method in VASP, whose static constant erred by about 25% against measured oxides. That one was 1.6 to 1.8 times too high for five of nine films with much La or Zr, and only 0.4 to 0.6 of the four highest measured constants, those of Nb₂O₅, SrTa₂O₆, LaLuO₃ and a bismuth borate.", "electronic_dielectric_constant": 4.3, "static_dielectric_constant": 16.4, "mean_born_charges_e": {"Ge": 3.68, "In": 3.37, "O": -2.17, "Sn": 4.1, "Zr": 5.03}}, "run_times": ["r²SCAN+rVV10 relaxation, perturbation theory with a field and Allen–Feldman sums in our DFT code, 6 runs (96 to 99 atoms): 540 to 624 s each on 16 vCPUs (AMD EPYC)."]}